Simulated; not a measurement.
{"formula": "Mn4Ta2O9", "space_group": "Cc", "property": "effective masses", "method": {"name": "r²SCAN+U without spin–orbit coupling or phonons, as the bare bands' conductivity masses, averaged over each edge's carriers at 300 K", "program": "The DFT code and BoltzTraP2 26.3.1"}, "notes": ["A carrier's mass is the harmonic mean over directions.", "The distance to the next band is the least at one k-point, among the states within 0.1 eV of the edge.", "Spin–orbit coupling on its heavy atoms can change the masses markedly.", "The moments are held in their order, which a real crystal may have lost at 300 K. Another order, even of nearly the same energy, can halve or double a heavy mass.", "Values are capped at 50 mₑ. A heavier mass is only rough, and the interpolation's noise can make it far too light.", "These masses can depend strongly on the U, and with the same U two codes differed by a quarter in one of our tests. Real carriers in such a crystal may hop as small polarons, which are left out.", "Coordinates of k are in the reciprocal axes of the conventional cell.", "The remaining notes are on the crystal's structure and ground state.", "In our tests on oxides of divalent Mn or Ni, the gap in r²SCAN with a U was mostly too narrow, by up to 1.8 eV.", "r²SCAN+U can choose the wrong magnetic order, or give one to a crystal that really has none."], "caution": "Some of these results are doubtful; see the notes after them.", "values": {"electron_mass_mₑ": 5.0, "electron_masses_by_direction_mₑ": {"at 22° from the normal to the bc plane": 4.5, "along b": 4.7, "at 14° from [10−1]": 5.9}, "electron_density_of_states_mass_mₑ": 6.0, "effective_density_of_conduction_states_at_300_K_per_cm3": 3.7e+20, "conduction_bottom_at": "Γ", "distance_to_the_next_conduction_band_of_its_spin_eV": 0.01, "hole_mass_mₑ": 9.9, "hole_masses_by_direction_mₑ": {"along a": 4.0, "along b": 21, "normal to the ab plane": "over 50"}, "hole_density_of_states_mass_mₑ": 9.4, "effective_density_of_valence_states_at_300_K_per_cm3": 7.2e+20, "valence_top_at": "zone-boundary point k = (0.5, 0.5, 0)", "distance_to_the_next_valence_band_of_its_spin_eV": 0.06}, "structure": {"cell": {"a": 9.92, "b": 5.327, "c": 13.251, "beta": 92.79}, "sites": [["Mn", "4a", 0, -0.0058, 0], ["Mn", "4a", 0.0289, 0.0125, 0.2393], ["Mn", "4a", 0.2041, 0.4998, 0.5748], ["Mn", "4a", 0.372, 0.0146, 0.4094], ["Ta", "4a", 0.1578, 0.4838, 0.8413], ["Ta", "4a", 0.3209, 0.0086, 0.1664], ["O", "4a", 0.0317, 0.2047, 0.8692], ["O", "4a", 0.0776, 0.3527, 0.4581], ["O", "4a", 0.1455, 0.1301, 0.1074], ["O", "4a", 0.204, 0.3015, 0.716], ["O", "4a", 0.2377, 0.1903, 0.2981], ["O", "4a", 0.3024, 0.3596, 0.9237], ["O", "4a", 0.3579, 0.1878, 0.5515], ["O", "4a", 0.4056, 0.3137, 0.1335], ["O", "4a", 0.4686, 0.1135, 0.7604]], "relaxed_in": "r²SCAN+U (U = 1.7 eV on Mn)", "starting_structure": "a calculated one from the Materials Project"}, "ground_state": {"method": "r²SCAN+U", "program": "dft", "energy_above_hull_meV_per_atom": 15, "magnetic_order": "antiferromagnetic"}, "notes_on_the_results": {"notes": ["Holes, whose edge lies at the zone-boundary point k = (0.5, 0.5, 0): 4.03 mₑ along a, 20.7 along b and 130 normal to the ab plane, with a harmonic mean of 9.88. Their density-of-states mass, with all bands and valleys, is 9.38 mₑ. At the edge's own wavevector, the next band of its spin lies 0.25 eV lower. Among the states within 0.1 eV of the edge, that vertical distance falls to about 0.06 eV.", "The remaining notes are on the crystal's structure and ground state.", "The crystal lies 15 meV per atom above another structure of this formula, one from the Materials Project in space group P-3c1."], "on_the_method": {"known_error": "We have no test on magnets or on bands as narrow as its electrons' and holes', whose masses depend strongly on the functional and the U, and whose real carriers often hop as small polarons."}}, "run_times": {"this_property": ["r²SCAN+U single point with band energies, 5 runs (30 atoms, 120 k-points, spin-polarised): from 86 s (bands at 98 k-points) to 5.8 min (bands at 320 k-points) on 16 vCPUs (AMD EPYC), summing to 16 min.", "BoltzTraP2, band interpolation and Boltzmann transport (30 atoms, 24 bands, 435 irreducible k-points): 20 s on 4 vCPUs (AMD EPYC).", "Together these used 4.3 vCPU-hours."]}}